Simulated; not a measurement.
{"material": "Pm-3n Nb₃Au(100) on I4/mcm Hf₂Ge(101)", "family": "joints between two conductors", "design": {"substrate": "Hf2Ge", "film": "Nb3Au", "fit": 1}, "method": "One abrupt interface between two stoichiometric slabs in vacuum, at 0 K, with the film strained to the substrate. Each crystal was relaxed beforehand in r²SCAN+rVV10 in VASP. The learned potential PET-MAD ranked its faces and endings, and with D3 chose the arrangement, and but for a ferromagnet set the film's thinning and inner displacements and each slab's far face, which DFT holds as they are. r²SCAN+rVV10 in our DFT code (PAW, 480 eV, dipole correction) relaxed up to 6 Å on each side of the interface, and the same atoms of each slab alone, for up to three pairs of endings. The values are those of the pair with the highest work of separation less what its two cuts cost in the potential.", "check_against_measurements": {"summary": "The works were compared with published values for 30 pairs. The 6 pairs of solid elements, whose values rest on estimated surface energies, were 0.27 J/m² off (root mean square), but the 24 of a metal on a carbide, nitride or boride, mostly measured as liquid drops and then raised by 28% (the median by which the solid metals' calculated surface energies exceed their liquids' measured surface tensions), were 1.3 J/m² too high on average, and their differences hardly beat predicting none (1.15 against 1.26 J/m²). The work functions of 41 faces, nearly all of elements, were 0.31 eV off, and 0.11 eV too low on average. Works between other compounds, and the distance, are unchecked. About a fifth of the library was added after this comparison: most of its magnets, ordered alloys and semimetals, every crystal of over 24 atoms, and those with Pr, Nd or a noble gas.", "properties": {"work of separation": {"bar": "missed, with an error in a change of 1.18 J/m², against a bar of 0.45 and 1.44 for predicting no change", "least_change_taken_as_resolved": "1.45 J/m²"}, "contact potential": {"bar": "missed, with an error in a change of 0.41 eV, against a bar of 0.30 and 0.82 for predicting no change", "least_change_taken_as_resolved": "0.45 eV"}}}, "known_limit": "Where a line on other endings gives only their values, their warnings weren't printed. Such an ending may have a field, charge in its bands, next to no gap or rearranged atoms, as about half of those in a test of junctions did.", "warnings": ["Nothing tests whether the two crystals would react, or whether this interface could be grown. Other faces, endings or oxygen contents can give very different values."], "caution": "Some of these results are doubtful; see the notes after them.", "substrate": {"formula": "Hf2Ge", "space_group": "I4/mcm", "lattice_lengths_A": [6.576, 6.576, 5.258], "face": "(101)", "cells_in_the_ending": 1, "outer_planes_before_relaxing": "Hf, Ge at 0.4 Å, Hf at 0.8 Å, Hf at 2.1 Å", "bare_work_function_eV": 3.56}, "film": {"formula": "Nb3Au", "space_group": "Pm-3n", "lattice_lengths_A": [5.203, 5.203, 5.203], "face": "(100)", "cells_in_the_ending": 1, "outer_planes_before_relaxing": "Nb, Nb₂Au at 1.3 Å, Nb at 2.6 Å", "bare_work_function_eV": 3.9}, "fit": "4 cells of Nb₃Au(100) on 4 of Hf₂Ge(101), with [010] along [1-1-1], in 110.7 Å² and 152 atoms; the film is strained by +2.7% and −0.4% in the plane and −0.5% along its normal", "values": {"work_of_separation_J_per_m2": 4.05, "shortest_distance_across_A": 2.6, "contact_potential_eV": 0.34}, "standard_errors": {}, "definitions": {"work_of_separation_J_per_m2": "The energy to part the interface into two relaxed slabs, with the film still strained.", "shortest_distance_across_A": "The shortest distance between an atom of the substrate and one of the film.", "contact_potential_eV": "The film's work function less the substrate's, on the bare faces that join."}, "search": ["the learned potential PET-MAD, with D3's dispersion, relaxed 32 placings of 2 pairs of endings, and has a work of separation of 4.15 J/m² for this one", "Hf₂Ge ends, before relaxing and in one cell of its face, in Hf, Ge at 0.4 Å, Hf at 0.8 Å, Hf at 2.1 Å", "Nb₃Au ends, before relaxing and in one cell of its face, in Nb, Nb₂Au at 1.3 Å, Nb at 2.6 Å"], "other_endings": ["in the same DFT with Nb₃Au ending in Nb₂Au, Nb at 1.3 Å, Nb₂Au at 2.6 Å, which ranks 0.29 J/m² behind: contact potential +0.97 eV and work of separation 3.79 J/m²"], "bonding": "shortest distance across 2.60 Å (Nb–Ge, the film's atom first); contacts within 1.17 times their covalent radii and 0.7 Å of both atoms' shortest: Nb–Ge 9.9 per nm² at 2.60–3.04 Å, Nb–Hf 26.2 per nm² at 2.68–3.40 Å, Au–Hf 3.6 per nm² at 2.71–3.14 Å", "structure": {"cell_A": [[5.342, 0.0, 0.0], [-0.166, 20.73, 0.0], [0.0, 0.0, 38.4]], "symbols": "Hf Ge Hf Hf Ge Hf Hf Ge Hf Hf Ge Hf Hf Ge Hf Hf Ge Hf Hf Ge Hf Hf Ge Hf Hf Ge Hf Hf Ge Hf Hf Ge Hf Hf Ge Hf Hf Ge Hf Hf Ge Hf Hf Ge Hf Hf Ge Hf Hf Ge Hf Hf Ge Hf Hf Ge Hf Hf Ge Hf Hf Ge Hf Hf Ge Hf Hf Ge Hf Hf Ge Hf Nb Nb Au Nb Nb Nb Au Nb Nb Nb Au Nb Nb Nb Au Nb Nb Nb Au Nb Nb Nb Au Nb Nb Nb Au Nb Nb Nb Au Nb Nb Nb Au Nb Nb Nb Au Nb Nb Nb Au Nb Nb Nb Au Nb Nb Nb Au Nb Nb Nb Au Nb Nb Nb Au Nb Nb Nb Au Nb Nb Nb Au Nb Nb Nb Au Nb Nb Nb Au Nb Nb Nb Au Nb", "substrate_atoms": 72, "positions_from_the_learned_potential_A": [[0.47, 3.14, 7.47], [0.43, 0.43, 7.53], [3.06, 1.11, 8.19], [3.15, 3.76, 9.33], [0.5, 4.58, 9.78], [0.62, 1.79, 10.13], [3.11, 1.14, 11.43], [4.53, 3.54, 11.81], [1.86, 4.33, 12.21], [0.58, 1.74, 13.45], [3.25, 2.54, 13.86], [4.66, 4.93, 14.25], [1.82, 4.32, 15.51], [2.0, 1.5, 15.87], [4.67, 2.31, 16.28], [4.6, 4.91, 17.66], [0.72, 0.47, 17.94], [2.08, 2.94, 18.22], [1.76, 8.32, 7.47], [1.72, 5.62, 7.53], [4.35, 6.29, 8.19], [4.44, 8.94, 9.33], [1.79, 9.76, 9.78], [1.91, 6.97, 10.13], [4.41, 6.32, 11.43], [0.48, 8.72, 11.81], [3.15, 9.51, 12.21], [1.84, 6.92, 13.46], [4.5, 7.71, 13.87], [0.56, 10.12, 14.26], [3.07, 9.52, 15.5], [3.21, 6.69, 15.88], [0.53, 7.47, 16.3], [0.38, 10.08, 17.68], [1.86, 5.62, 18.14], [3.09, 8.13, 18.21], [3.05, 13.5, 7.47], [3.02, 10.8, 7.53], [0.3, 11.47, 8.19], [0.4, 14.12, 9.33], [3.09, 14.94, 9.78], [3.2, 12.15, 10.13], [0.36, 11.5, 11.43], [1.78, 13.9, 11.81], [4.45, 14.69, 12.21], [3.13, 12.1, 13.47], [0.44, 12.9, 13.88], [1.92, 15.28, 14.25], [4.43, 14.7, 15.55], [4.48, 11.91, 15.94], [1.82, 12.67, 16.28], [1.9, 15.28, 17.64], [2.98, 10.8, 18.11], [4.41, 13.25, 18.46], [4.35, 18.68, 7.47], [4.31, 15.98, 7.53], [1.6, 16.66, 8.19], [1.69, 19.3, 9.33], [4.38, 20.13, 9.78], [4.5, 17.33, 10.13], [1.66, 16.68, 11.43], [3.07, 19.08, 11.81], [0.4, 19.88, 12.21], [4.48, 17.29, 13.47], [1.81, 18.07, 13.87], [3.24, 20.47, 14.23], [0.41, 19.86, 15.49], [0.56, 17.06, 15.9], [3.25, 17.86, 16.31], [3.28, 20.51, 17.66], [4.54, 15.98, 18.1], [0.84, 18.46, 18.27], [0.74, 10.15, 30.83], [3.53, 10.15, 30.82], [2.16, 7.56, 30.93], [4.83, 7.57, 29.82], [2.14, 8.89, 28.42], [2.17, 6.27, 28.42], [4.81, 10.16, 28.35], [4.83, 7.57, 27.16], [0.8, 10.17, 25.83], [3.47, 10.18, 25.83], [2.16, 7.58, 25.83], [4.86, 7.6, 24.56], [2.35, 8.84, 23.29], [2.24, 6.26, 23.32], [4.99, 10.15, 23.18], [5.23, 7.57, 21.94], [1.47, 10.11, 20.58], [4.22, 10.08, 20.44], [2.65, 7.55, 20.86], [0.24, 7.53, 19.32], [0.78, 4.97, 30.83], [3.57, 4.97, 30.82], [2.2, 2.37, 30.93], [4.87, 2.39, 29.82], [2.18, 3.71, 28.42], [2.21, 1.09, 28.42], [4.85, 4.98, 28.35], [4.87, 2.39, 27.16], [0.85, 4.99, 25.83], [3.52, 5.0, 25.83], [2.2, 2.4, 25.83], [4.87, 2.42, 24.58], [2.22, 3.7, 23.28], [2.07, 1.1, 23.33], [4.87, 4.99, 23.21], [4.75, 2.39, 21.96], [0.77, 4.94, 20.62], [3.51, 4.96, 20.49], [2.06, 2.39, 20.84], [4.7, 2.34, 19.34], [0.65, 20.52, 30.83], [3.45, 20.51, 30.82], [2.08, 17.92, 30.93], [4.75, 17.94, 29.82], [2.05, 19.26, 28.42], [2.09, 16.64, 28.42], [4.73, 20.53, 28.35], [4.74, 17.94, 27.16], [0.72, 20.53, 25.83], [3.39, 20.55, 25.83], [2.08, 17.95, 25.83], [4.71, 17.91, 24.56], [1.91, 19.27, 23.35], [2.01, 16.66, 23.32], [4.6, 20.53, 23.25], [4.32, 17.98, 21.95], [0.3, 20.59, 20.54], [3.04, 20.58, 20.79], [1.54, 18.02, 20.94], [3.63, 18.09, 19.36], [0.7, 15.34, 30.83], [3.49, 15.33, 30.82], [2.12, 12.74, 30.93], [4.79, 12.76, 29.82], [2.1, 14.08, 28.42], [2.13, 11.46, 28.42], [4.77, 15.34, 28.35], [4.79, 12.76, 27.16], [0.76, 15.35, 25.83], [3.43, 15.36, 25.83], [2.12, 12.77, 25.83], [4.83, 12.77, 24.45], [2.1, 14.1, 23.36], [2.16, 11.39, 23.45], [4.73, 15.38, 23.17], [0.31, 12.95, 21.65], [0.48, 15.54, 20.46], [3.15, 15.34, 20.62], [3.17, 12.5, 21.29], [1.64, 12.85, 19.25]], "relaxed_positions_A": [[0.47, 3.14, 7.47], [0.43, 0.43, 7.53], [3.06, 1.11, 8.19], [3.15, 3.76, 9.33], [0.5, 4.58, 9.78], [0.62, 1.79, 10.13], [3.11, 1.14, 11.43], [4.53, 3.54, 11.81], [1.86, 4.33, 12.21], [0.58, 1.74, 13.48], [3.24, 2.52, 13.86], [4.65, 4.93, 14.25], [1.82, 4.3, 15.51], [1.99, 1.48, 15.9], [4.66, 2.3, 16.29], [4.59, 4.91, 17.68], [0.68, 0.46, 17.97], [2.08, 2.93, 18.21], [1.76, 8.32, 7.47], [1.72, 5.62, 7.53], [4.35, 6.29, 8.19], [4.44, 8.94, 9.33], [1.79, 9.76, 9.78], [1.91, 6.97, 10.13], [4.41, 6.32, 11.43], [0.48, 8.72, 11.81], [3.15, 9.51, 12.21], [1.83, 6.91, 13.48], [4.49, 7.7, 13.87], [0.54, 10.11, 14.27], [3.06, 9.5, 15.51], [3.2, 6.68, 15.91], [0.52, 7.47, 16.3], [0.34, 10.07, 17.7], [1.86, 5.61, 18.14], [3.11, 8.1, 18.24], [3.05, 13.5, 7.47], [3.02, 10.8, 7.53], [0.3, 11.47, 8.19], [0.4, 14.12, 9.33], [3.09, 14.94, 9.78], [3.2, 12.15, 10.13], [0.36, 11.5, 11.43], [1.78, 13.9, 11.81], [4.45, 14.69, 12.21], [3.12, 12.1, 13.5], [0.44, 12.89, 13.88], [1.9, 15.26, 14.28], [4.43, 14.67, 15.55], [4.47, 11.89, 15.97], [1.82, 12.67, 16.28], [1.88, 15.28, 17.67], [2.95, 10.78, 18.12], [4.37, 13.19, 18.52], [4.35, 18.68, 7.47], [4.31, 15.98, 7.53], [1.6, 16.66, 8.19], [1.69, 19.3, 9.33], [4.38, 20.13, 9.78], [4.5, 17.33, 10.13], [1.66, 16.68, 11.43], [3.07, 19.08, 11.81], [0.4, 19.88, 12.21], [4.48, 17.28, 13.49], [1.8, 18.05, 13.88], [3.22, 20.46, 14.26], [0.4, 19.84, 15.5], [0.54, 17.04, 15.93], [3.23, 17.85, 16.32], [3.26, 20.49, 17.68], [4.52, 15.92, 18.12], [0.77, 18.42, 18.34], [0.73, 10.17, 30.9], [3.53, 10.16, 30.89], [2.16, 7.57, 31.0], [4.83, 7.58, 29.89], [2.13, 8.9, 28.49], [2.17, 6.28, 28.48], [4.81, 10.17, 28.41], [4.82, 7.58, 27.23], [0.8, 10.18, 25.9], [3.47, 10.19, 25.9], [2.16, 7.59, 25.9], [4.85, 7.61, 24.63], [2.31, 8.84, 23.35], [2.21, 6.29, 23.35], [4.98, 10.2, 23.23], [5.15, 7.61, 22.01], [1.4, 10.15, 20.65], [4.18, 10.13, 20.46], [2.58, 7.57, 20.9], [0.28, 7.51, 19.33], [0.78, 4.98, 30.9], [3.57, 4.98, 30.89], [2.2, 2.39, 31.0], [4.87, 2.4, 29.89], [2.18, 3.72, 28.49], [2.21, 1.1, 28.48], [4.85, 4.99, 28.41], [4.87, 2.4, 27.23], [0.84, 5.0, 25.9], [3.51, 5.01, 25.9], [2.2, 2.41, 25.9], [4.86, 2.43, 24.65], [2.22, 3.71, 23.37], [2.07, 1.13, 23.35], [4.85, 5.02, 23.27], [4.78, 2.42, 22.04], [0.76, 4.94, 20.64], [3.52, 4.99, 20.51], [2.07, 2.41, 20.87], [4.71, 2.36, 19.41], [0.65, 20.53, 30.9], [3.45, 20.53, 30.89], [2.07, 17.93, 31.0], [4.75, 17.95, 29.89], [2.05, 19.27, 28.49], [2.09, 16.65, 28.48], [4.72, 20.54, 28.41], [4.74, 17.95, 27.23], [0.72, 20.54, 25.9], [3.39, 20.56, 25.9], [2.07, 17.96, 25.9], [4.72, 17.95, 24.64], [1.92, 19.3, 23.42], [2.08, 16.68, 23.35], [4.58, 20.56, 23.3], [4.35, 17.98, 21.99], [0.3, 20.6, 20.59], [3.04, 20.58, 20.78], [1.56, 18.05, 21.03], [3.53, 18.0, 19.33], [0.69, 15.35, 30.9], [3.49, 15.34, 30.89], [2.12, 12.75, 31.0], [4.79, 12.77, 29.89], [2.09, 14.09, 28.49], [2.13, 11.47, 28.48], [4.76, 15.36, 28.41], [4.78, 12.77, 27.23], [0.76, 15.36, 25.9], [3.43, 15.38, 25.9], [2.12, 12.78, 25.9], [4.82, 12.79, 24.56], [2.12, 14.12, 23.45], [2.19, 11.39, 23.53], [4.77, 15.39, 23.24], [0.29, 12.91, 21.78], [0.51, 15.53, 20.49], [3.18, 15.33, 20.68], [3.13, 12.55, 21.34], [1.58, 12.81, 19.26]], "largest_force_eV_per_A": 0.074}, "notes_on_the_results": {"warnings": ["The interface has rearranged, moving an atom of Nb in Nb₃Au by 2.1 Å. The work includes that, and another search could end elsewhere."]}, "run_times": ["structure search with the learned potential PET-MAD and D3 (152 atoms): 231 s on 16 vCPUs (AMD EPYC).", "r²SCAN+rVV10 relaxation of a slab in our DFT code, 5 runs (72 to 152 atoms): 194 to 1,309 s each on 16 vCPUs (AMD EPYC).", "r²SCAN+rVV10 single point of a slab in our DFT code, 2 runs (152 atoms): 225 to 240 s each on 60 vCPUs (AMD EPYC).", "r²SCAN+rVV10 single point of a slab in our DFT code, 3 runs (72 to 80 atoms): 94 to 127 s each on 16 vCPUs (AMD EPYC)."]}